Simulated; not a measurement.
{"formula": "Tl3U3ZrS8", "space_group": "R-3m", "property": "electric field gradients and quadrupole couplings", "method": {"name": "r²SCAN+rVV10", "program": "dft", "known_error": "In our tests on 74 crystals, none a known magnet or with a U, 83 quadrupole couplings lay typically 10% from the measured ones, but small ones can be far off, and in four salts with nearly degenerate d orbitals Fe's Mössbauer splittings were mostly 1.6 to 3 times too large."}, "notes": ["The gradients are for atoms at rest. Vzz is the tensor's principal value of largest size. A coupling is the size of eQVzz/h, for the isotope's tabulated quadrupole moment Q (Stone, IAEA, INDC(NDS)-0833, 2021). A site's number counts its element's sites in the structure's order.", "Spin–orbit coupling is left out, which can move the gradients at and beside Tl and U. In our tests it moved some heavy elements' by next to nothing, and Bi's in Bi₂Se₃ by over half.", "We haven't compared a gradient at Tl with measurement, so the known error doesn't cover it.", "The gradients are those of the magnetic state, whose order, uneven filling of the orbitals or slight distortion can give a site a gradient or an asymmetry that the structure's symmetry forbids. Where it makes a site's atoms differ, the largest is given. An NQR line leaves out the hyperfine field of that order, which would split it.", "The remaining notes are on the crystal's structure and ground state.", "A partly filled 5f shell has several states in r²SCAN, and a calculation can end in one that is up to 0.1 eV per atom above the lowest, with another gap and another ranking of the magnetic orders.", "The ground state's moments on uranium are the spins alone, without the orbital moments that spin–orbit coupling brings. The real moments on uranium, and their order, may be quite different, or they may vanish.", "r²SCAN puts the filled 5f levels of uranium too high and the empty ones too low, which can close a gap, and then makes its magnetic order unreliable.", "r²SCAN+rVV10 can give a metal moments that are too large, or that the real one lacks, and can choose the wrong order."], "caution": "Some of these results are doubtful; see the notes after them.", "structure": {"cell": {"a": 7.893, "c": 22.777}, "sites": [["Tl", "9d", 0.5, 0, 0.5], ["U", "9e", 0.5, 0, 0], ["Zr", "3a", 0, 0, 0], ["S", "6c", 0, 0, 0.2638], ["S", "18h", 0.1571, 0.8429, 0.0656]], "relaxed_in": "r²SCAN+rVV10", "starting_structure": "a calculated one from the Alexandria database"}, "values": {"sites": {"Tl": {"Vzz_1e21_V_per_m2": -6.69, "asymmetry": 0.64}, "U": {"Vzz_1e21_V_per_m2": null}, "Zr": {"Vzz_1e21_V_per_m2": -0.76, "asymmetry": 0.0, "isotope": "91Zr", "quadrupole_coupling_size_MHz": 3.25, "highest_NQR_line_MHz": 0.975}, "S1": {"Vzz_1e21_V_per_m2": 1.61, "asymmetry": 0.0, "Vzz_axis": "along c", "isotope": "33S", "quadrupole_coupling_size_MHz": 2.7, "highest_NQR_line_MHz": 1.35}, "S2": {"Vzz_1e21_V_per_m2": -0.98, "asymmetry": 0.79, "Vzz_axis": "at right angles to c", "isotope": "33S", "quadrupole_coupling_size_MHz": 1.65, "highest_NQR_line_MHz": 0.906}}}, "ground_state": {"method": "r²SCAN+rVV10", "program": "dft", "energy_above_hull_meV_per_atom": 63, "magnetic_order": "ferromagnetic", "kind_of_order_is_decided_in_this_method": false}, "notes_on_the_results": {"notes": ["In 10²¹ V/m², Vzz comes out as +12.2 (asymmetry 0.17) at U. That isn't given as a value, since the f shell may be partly filled, and this calculation can't be relied on for which of its orbitals are filled.", "By Löwdin's projections, S1's p orbital along the axis of Vzz holds 1.49 electrons, and the two across it 1.53 each on average; S2's p orbital along the axis of Vzz holds 1.54 electrons, and the two across it 1.54 each on average. These counts move charge from anions to cations, so they compare only between sites with like neighbours, and to about 0.03 electron. In our tests an imbalance of under 0.2 electron followed the gradient poorly.", "At Tl and Zr, a coarser mesh of k-points may change the gradient by up to a quarter, or by 0.04 × 10²¹ V/m² where it is small.", "The remaining notes are on the crystal's structure and ground state.", "The magnetic order is undecided, since the lowest states are too close to rank with confidence.", "The ground state's bands, in r²SCAN+rVV10, touch or overlap only slightly, and that functional can close a real gap.", "Spin–orbit coupling takes the ground state's density of states at the Fermi level from 0.18 to 0.50 per eV per atom."]}, "run_times": {"this_property": ["r²SCAN+rVV10 single point with electric field gradients, 2 runs (15 atoms, spin-polarised): 3.2 min (245 k-points) and 3.7 min (448 k-points) on 16 vCPUs (Intel Xeon).", "r²SCAN+rVV10 single point (15 atoms, 400 k-points, spin-polarised): 4.1 min on 16 vCPUs (Intel Xeon).", "Together these used 2.9 vCPU-hours."]}}